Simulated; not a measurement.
{"formula": "Nb3Se5Cl7", "space_group": "P2_1/m", "property": "an insulator's quasiparticle gap, as photoemission measures it", "method": {"name": "G₀W₀, starting from the crystal as relaxed in r²SCAN+rVV10", "program": "dft", "settings": {"start": "PBE"}, "as_run": ["G₀W₀ from PBE, by the DFT code, on the structure that r²SCAN+rVV10 relaxed in the DFT code, with the screening's full dependence on frequency and without spin–orbit coupling or phonons."], "by_quantity": ["band gap, least direct gap: G₀W₀ from PBE"], "in_general": "One step of many-body perturbation theory corrects a starting functional's band edges for screened exchange and correlation. Excitons, phonons and spin–orbit coupling, which usually lower absorption edges, are left out. Started from r²SCAN it averaged 0.1 eV above 24 simple solids' measured gaps, and started from HSE06 0.3, scattering by 0.2. From r²SCAN, shallow filled d levels left gaps too narrow, by 1.4 eV in CuCl and 0.5 in ZnO, probably partly because our basis is incomplete. The DFT code calculates the quasiparticle levels. Our own scripts extrapolate them in plane waves and k-points, interpolate the corrections onto the crystal's denser bands, and for heavy atoms may estimate spin–orbit coupling from its effect in r²SCAN.", "caveats": ["One step of GW depends on its start. From PBE it usually leaves gaps too narrow, most with shallow filled d levels, or where it more than doubles PBE's gap."]}, "notes": ["G₀W₀ from PBE, by the DFT code, on the structure that r²SCAN+rVV10 relaxed in the DFT code, with the screening's full dependence on frequency and without spin–orbit coupling or phonons."], "structure": {"cell": {"a": 7.62, "b": 12.661, "c": 8.093, "beta": 106.88}, "sites": [["Nb", "2e", 0.0958, 0.25, 0.018], ["Nb", "4f", 0.4769, 0.1096, 0.4405], ["Se", "2e", 0.0719, 0.25, 0.7322], ["Se", "4f", 0.2112, 0.5298, 0.3728], ["Se", "4f", 0.3131, 0.026, 0.6548], ["Cl", "2e", 0.2103, 0.25, 0.3713], ["Cl", "2e", 0.5547, 0.25, 0.6833], ["Cl", "2e", 0.6754, 0.25, 0.3525], ["Cl", "4f", 0.1078, 0.6171, 0.9613], ["Cl", "4f", 0.3526, 0.1169, 0.0984]], "relaxed_in": "r²SCAN+rVV10", "starting_structure": "a measured one from the Crystallography Open Database"}, "values": {"band_gap_by_G₀W₀_from_PBE_in_eV": 2.02, "least_direct_gap_by_G₀W₀_from_PBE_in_eV": 2.04, "excess_of_the_least_direct_gap_over_the_band_gap_by_G₀W₀_from_PBE_in_eV": 0.01}, "notes_on_the_results": {"notes": ["Band gap by G₀W₀: 2.02 eV, indirect, from the zone-boundary point k = (0.5, 0, −0.5) to the zone-boundary point k = (0, 0, 0.5). The least direct gap is 2.04 eV, at the zone-boundary point k = (0.5, 0, −0.5). Other k-points, in another valley or along a flat band, lie so near an edge in energy that whether the gap is direct is too close to tell. Taken at face value, the valence band is about as high at the zone-boundary point k = (0.5, 0, 0) as at the zone-boundary point k = (0.5, 0, −0.5), and the conduction band is 0.01 eV higher at the zone-boundary point k = (0.5, 0, −0.5) than at the zone-boundary point k = (0, 0, 0.5). In r²SCAN+rVV10 the valence-band top is at the zone-boundary point k = (0.5, 0, 0), where G₀W₀'s band is too near its own top to tell which is higher. Here k is in the reciprocal axes of the conventional cell.", "In PBE, G₀W₀'s two edge states lie 0.97 eV apart. With bare exact exchange in place of PBE's exchange and correlation they would lie 7.9 eV apart, so screening takes back 5.9 eV. The quasiparticles' weights Z are 0.74 at the top and 0.72 at the bottom.", "Convergence: 8 k-points, with the screening and the empty bands cut off at 100 eV, give an unconverged 2.00 eV. Extrapolating the mesh, from 4 and 8 points, changes that by −0.02 eV. Extrapolating the basis, by runs with harder PAW files and cutoffs of up to 260 eV on a coarser mesh, and by a remainder that is fitted to higher cutoffs in small cells, changes it by +0.05 eV. The numerical error is about ±0.06 eV, mostly from the basis.", "Spin–orbit coupling changes r²SCAN's gap by under 0.02 eV."], "on_the_method": {"caveats": ["The numerical error is about ±0.06 eV, mostly from the basis."], "uncertainty_of_the_calculation": {"band gap": "0.06 eV"}}}, "run_times": {"this_calculation": ["G₀W₀@PBE quasiparticle energies with their ground state, 3 runs (30 atoms): from 84 s (1 k-point, 1,993 bands, 105 eV screening cutoff) to 14 min (4 k-points, 1,865 bands, 100 eV screening cutoff) on 16 vCPUs, summing to 22 min.", "G₀W₀@PBE quasiparticle energies with their ground state, 2 runs (30 atoms): 16 min (1 k-point, 7,281 bands, 260 eV screening cutoff) and 24 min (8 k-points, 1,865 bands, 100 eV screening cutoff) on 60 vCPUs (AMD EPYC).", "G₀W₀@PBE quasiparticle energies with their ground state (30 atoms, 1 k-point, 1,865 bands, 100 eV screening cutoff): 2.8 min on 4 vCPUs (AMD EPYC).", "r²SCAN+rVV10 single point with band energies (30 atoms, 12 k-points, bands at 2 k-points): 7 s on 16 vCPUs (AMD EPYC).", "r²SCAN single point (30 atoms, 12 k-points): 20 s on 4 vCPUs (AMD EPYC).", "r²SCAN single point (30 atoms, 63 k-points): 11 s on 16 vCPUs (AMD EPYC).", "r²SCAN single point with band energies, 3 runs (30 atoms, 12 k-points): from 10 s (bands at 17 k-points) to 56 s (bands at 70 k-points) on 16 vCPUs, summing to 97 s.", "r²SCAN single point with band energies (30 atoms, 12 k-points, bands at 1 k-point): 17 s on 4 vCPUs (AMD EPYC).", "r²SCAN+SOC single point with band energies (30 atoms, 12 k-points, with a search for the band edges over many further k-points): 2.5 min on 16 vCPUs (Intel Xeon).", "Together these used 48 vCPU-hours."]}}